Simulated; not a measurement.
{"material": "amorphous Ni₆₇Ca₁₆P₁₂W₅", "nominal_atomic_percent": {"Ca": 16.0, "Ni": 67.0, "P": 12.0, "W": 5.0}, "how_its_cells_were_made": "The learned potential PET-MAD-S 1.6 cooled 6 melts of about 100 atoms (starting temperature 1800 to 2100 K) at 19 to 23 K/ps, with its pressure corrected to DFT's, to 45% of their starting temperature, and then to 300 K in a few ps. VASP, in r²SCAN at one k-point, without spin, then relaxed each glass's atoms and volume at 0 K. So fast a quench leaves more disorder than a real glass has, and the composition may really crystallise or unmix.", "cells": 6, "density": {"method": "The volume that VASP's r²SCAN gave after the learned potential's quench.", "known_error": "Against 31 measured amorphous metals it was 3% high on average, and its root-mean-square error in a change was 9%.", "g_per_cm3": 6.84}, "resistivity": {"method": "Calculated by the Kubo–Greenwood formula, in r²SCAN without spin, by our plane-wave PAW DFT code, at 500 eV on a shifted 3×3×3 mesh. The formula's delta function is broadened to a half-width of 0.1 eV at 1/e of its height. The cells' conductivities are averaged over the axes and then over the cells. The structure is VASP's relaxed one, with no thermal motion, so the temperature enters only by the Fermi function. Spin–orbit coupling, localisation beyond the cell, and a real sample's impurities, voids and surfaces are left out.", "known_error": "It narrowly missed our bar on 93 measured amorphous metals with under 40% of Mn, Fe and Co. It was about 10% low on average, and the root-mean-square error of the logarithm was 26% (32% among films), against 53% for one constant. By a split made afterwards, the 71 that are based on transition metals give 21% against 28%, with 83% of clearly different pairs in the right order, where our bar is 85%. All ten that measure over 300 µΩ cm came out at 0.4 to 0.7 of that. Only one of the 93 held nitrogen, and none was a boride or phosphide of an early transition metal.", "numerical_tests": "In tests on other cells, a 4×4×4 mesh moved seven resistivities by −2 to +7%. In PBEsol, 200 atoms moved three glasses' by about 1%, and raised a better conductor's by 19%. Our own sum on VASP's matrix elements agreed within 3% in three cells, in r²SCAN and PBEsol.", "at_300_k_microohm_cm": 186.0, "its_standard_error_over_the_cells": 6.0, "by_cell_microohm_cm": {"1": 162.0, "2": 186.0, "3": 207.0, "4": 192.0, "5": 188.0, "6": 187.0}, "at_other_broadenings_microohm_cm": {"0.05 eV": 197.0, "0.2 eV": 184.0, "0.4 eV": 182.0}, "notes_on_the_results": {"cautions": ["Among the checked alloys that were calculated at 100 to 200 µΩ cm, one constant did as well as this method (22%), so a small difference from another such alloy may not be real."]}}, "thermal_conductivity": {"method": "The electrons' part is from the same Kubo–Greenwood sums, in r²SCAN without spin, by our plane-wave PAW DFT code. The vibrations' part is by the harmonic theory of Allen and Feldman, in r²SCAN without spin, by our plane-wave PAW DFT code. That relaxed the atoms of cells 1 and 2 again, and found the force constants by perturbation theory, at 500 eV and Γ with the levels smeared by 0.2 eV. They were interpolated to 4×4×4 wavevectors, and the theory's delta function was given a standard deviation of 0.6 to 0.61 meV. The structure is frozen at every temperature. Anharmonicity and the long free paths of sound waves are left out.", "known_error": "It failed our check on 17 totals from laboratories, with a root-mean-square error of the logarithm of 44%, against 42% for a guess from one resistivity for all. Without one paper's three Fe–Sn films, whose values are indirect, those are 27 and 39%. By a split made afterwards, the seven non-magnetic ones, all bulk glasses of Zr or Pd, give 9 and 15%, but are too few to judge by. The electrons' part has the resistivity's error. In five non-magnetic glasses the vibrations' part was 0.4 to 0.8 of what the measured total leaves after the Wiedemann–Franz law. Only room temperature was compared.", "total_at_300_k_w_per_m_k": 4.57, "electrons_part_at_300_k_w_per_m_k": 3.99, "their_lorenz_number_v2_per_k2": 2.47e-08, "vibrations_part_at_300_k_w_per_m_k": 0.58, "total_by_temperature_w_per_m_k": {"100 K": 1.74, "150 K": 2.48, "200 K": 3.19, "250 K": 3.88, "300 K": 4.57, "400 K": 5.93, "500 K": 7.28, "600 K": 8.61}}, "thermopower": {"method": "The same Kubo–Greenwood sums, in r²SCAN without spin, by our plane-wave PAW DFT code.", "known_error": "It isn't converged in the mesh or the broadening, and halving or doubling that flipped its sign in about a third of 270 alloys. In three papers' nine glasses, eight of them based on Ca or Ga, its sign was right, and its root-mean-square error was 4 µV/K, against 6 for guessing zero. It didn't follow their changes with composition.", "at_300_k_microvolt_per_k": 0.1, "its_standard_error_over_the_cells": 0.5, "at_other_broadenings_microvolt_per_k": {"0.05 eV": 0.8, "0.2 eV": 1.1}}, "density_of_states": {"method": "Our sums over the same levels, in r²SCAN without spin, by our plane-wave PAW DFT code, each broadened by exp(−x²/s²) with s = 0.15 eV, and counting both spins.", "known_error": "It wasn't checked against measurements. A measured Sommerfeld coefficient is larger than the bare one, by the electrons' coupling to vibrations and spins.", "at_the_fermi_level_per_ev_and_atom": 0.74, "bare_sommerfeld_coefficient_mj_per_k2_and_mole_of_atoms": 1.7, "by_depth_below_the_fermi_level_per_ev_and_atom": {"0.5 eV": 1.44, "1 eV": 2.07, "1.5 eV": 2.07, "2 eV": 1.94, "2.5 eV": 1.89, "3 eV": 1.67, "3.5 eV": 0.99, "4 eV": 0.63, "4.5 eV": 0.51, "5 eV": 0.45, "5.5 eV": 0.38, "6 eV": 0.28, "6.5 eV": 0.23, "7 eV": 0.2, "7.5 eV": 0.09, "8 eV": 0.02}}, "thermodynamics": {"method": "Our harmonic sums over the modes of cells 1 and 2, in r²SCAN without spin, by our plane-wave PAW DFT code, at constant volume and with no part for electrons or spins.", "known_error": "They weren't checked against measurements. They leave out anharmonicity, expansion, the glass transition and the configurational entropy.", "heat_capacity_j_per_g_k": {"100 K": 0.241, "150 K": 0.316, "200 K": 0.356, "250 K": 0.378, "300 K": 0.391, "400 K": 0.405, "500 K": 0.412, "600 K": 0.416}, "vibrational_entropy_at_300_k_j_per_k_and_mole_of_atoms": 31.0, "zero_point_energy_mev_per_atom": 36.1}, "run_times": ["r²SCAN ground state and Kubo–Greenwood sums in our DFT code, 6 runs (100 atoms): 245 to 313 s each on 16 vCPUs (AMD EPYC).", "r²SCAN relaxation, perturbation theory and Allen–Feldman sums in our DFT code, 2 runs (100 atoms): 848 to 896 s each on 16 vCPUs (AMD EPYC)."]}